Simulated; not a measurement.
{"material": "Ti₅Si₃ on F-terminated diamond(001)", "family": "contacts to diamond", "design": {"semiconductor": "diamond", "face": "(001)", "contact": "Ti5Si3", "termination": "F"}, "name": "Ti₅Si₃ on F-terminated diamond(001)", "semiconductor": "diamond", "semiconductor_face": "(001)", "contact": "Ti5Si3", "contact_structure": "Mn₅Si₃ type", "contact_space_group": "P6_3/mcm", "spin": "none, so any magnetic order is left out", "terminating_element": "F", "segregated_element": null, "method": "Periodic cells of alternating semiconductor and contact, each with two interfaces and its own orientation of the contact, which takes the strain. The learned potential PET-MAD chose each cell's endings and arrangement. Our DFT code then relaxed all but the semiconductor's middle in r²SCAN (PAW, 480 eV). A barrier joins r²SCAN's Fermi level to the bulk's HSE06 band edges through the electrostatic potential in that middle, with spin–orbit coupling in the valence edge. It and the interface energy are means of the cell's two interfaces. The interface energy is against the bulk semiconductor and the strained contact, whose strain energy is the learned potential's, at the chemical potentials given, which are in the middle of any range that is left free, and against the pure element for any added atoms. That with no reservoir has each cell at the potentials that favour it least, of those that the two crystals allow. A relaxation has settled once its forces are under 0.12 eV/Å and the next step promises under 0.03 eV, or once they are under 0.35 eV/Å and two steps have gained under 0.03 eV.", "check_against_measurements": {"summary": "This method failed its comparison with measurements on such contacts. Against published hole barriers of 38 contacts on bare or terminated diamond, it was 0.62 eV off (root mean square), and 0.31 eV too high on average. The difference between two contacts or terminations was 0.66 eV off, which ties with the 0.67 eV of predicting none. Compounds and interface energies are unchecked. That comparison came before terminated faces were made to keep their order, and a rerun of most of those cases was no better. The calculated gap is 5.30 eV, against a measured 5.47 (as quoted by Baumann and Nemanich, Journal of Applied Physics 83, 2072, 1998). So these values are this method's, and aren't known to be a real contact's.", "properties": {}}, "notes": ["with one cell, the barrier is that of the arrangement found, and another search could give a different one", "the interface energy includes the added atoms' binding, against their own gas or crystal, so it can be negative", "every interface is clean and at 0 K; the search lets the outer 3 to 4 Å of each crystal mix, which for a reactive metal can take up most or all of the contact, as that may be only 11 Å thick", "the search is short and can miss the lowest arrangement, and the barriers have no image lowering or band bending", "the k-mesh is shifted to leave out the zone's centre, so states at a band's very edge aren't sampled; a negative barrier means that the Fermi level lies in the band, and its size is rough", "VASP supplied the band edges' small steps from the k-mesh to the true extrema, and the spin–orbit shift", "each face has one terminating atom for each of its outer atoms, and the search favoured arrangements that keep that layer on it under the contact"], "caution": "Some of these results are doubtful; see the notes after them.", "electron_barrier_eV": 0.62, "hole_barrier_eV": 4.68, "hse06_band_gap_eV": 5.3, "interface_energy_J_per_m2": -1.63, "interface_energy_with_no_reservoir_J_per_m2": -1.45, "values_are": "means over the cells", "cells_without_a_result": 0, "barrier_standard_error_eV": 0.23, "barrier_standard_error_is": "from the 0.23 eV by which such a contact's cells usually scatter", "chemical_potentials_against_the_elements_eV": {"C": 0.0, "Ti": -0.65, "Si": -1.08}, "cells": [{"contact_face": "(10-10)", "contact_strains_percent": [1.5, -1.5], "area_angstrom2": 38.0, "formula": "C132F12Si16Ti28", "electron_barrier_eV": 0.62, "hole_barrier_eV": 4.68, "interface_energy_J_per_m2": -1.63, "rough_electron_barriers_at_the_semiconductors_upper_and_lower_faces_from_the_field_in_its_middle_eV": [0.56, 0.68], "k_mesh": [6, 4, 1], "largest_force_eV_per_angstrom": 0.221, "relaxation_settled": false, "thickest_mixed_layer_angstrom": 0.0, "contact_atoms": 44, "contact_atoms_over_3.6_angstrom_from_the_semiconductors": 44, "structure_from_the_learned_potential": {"lattice_angstrom": [[5.035, 0.0, 0.0], [0.0, 7.553, 0.0], [-2.526, -0.011, 41.034]], "species": ["Ti", "Ti", "Ti", "Ti", "Si", "Si", "Si", "Si", "Ti", "Ti", "Ti", "Ti", "F", "F", "F", "F", "F", "F", "C", "C", "C", "C", "C", "C", "C", "C", "C", "C", "C", "C", "C", "C", "C", "C", "C", "C", "C", "C", "C", "C", "C", "C", "C", "C", "C", "C", "C", "C", "C", "C", "C", "C", "C", "C", "C", "C", "C", "C", "C", "C", "C", "C", "C", "C", "C", "C", "C", "C", "C", "C", "C", "C", "C", "C", "C", "C", "C", "C", "C", "C", "C", "C", "C", "C", "C", "C", "C", "C", "C", "C", "C", "C", "C", "C", "C", "C", "C", "C", "C", "C", "C", "C", "C", "C", "C", "C", "C", "C", "C", "C", "C", "C", "C", "C", "C", "C", "C", "C", "C", "C", "C", "C", "C", "C", "C", "C", "C", "C", "C", "C", "C", "C", "C", "C", "C", "C", "C", "C", "C", "C", "C", "C", "C", "C", "C", "C", "C", "C", "C", "C", "F", "F", "F", "F", "F", "F", "Ti", "Ti", "Ti", "Ti", "Si", "Si", "Si", "Si", "Ti", "Ti", "Ti", "Ti", "Si", "Si", "Ti", "Ti", "Ti", "Ti", "Ti", "Ti", "Si", "Si", "Si", "Si", "Ti", "Ti", "Ti", "Ti", "Si", "Si", "Ti", "Ti"], "cartesian_positions_angstrom": [[5.034, 0.376, -15.27], [2.515, 2.239, -15.276], [1.259, 5.086, -14.699], [3.778, 5.086, -14.7], [5.034, 2.787, -14.349], [2.517, 7.382, -14.346], [2.52, 3.593, -12.943], [5.036, 6.58, -12.939], [1.26, 1.309, -12.599], [3.777, 1.308, -12.596], [5.036, 4.124, -12.154], [2.518, 6.043, -12.145], [1.241, 1.254, -10.13], [3.798, 1.263, -10.126], [1.276, 6.278, -10.109], [1.254, 3.784, -10.099], [3.769, 6.299, -10.112], [3.796, 3.79, -10.093], [1.713, 1.262, -8.817], [3.322, 1.26, -8.817], [1.72, 3.783, -8.793], [1.724, 6.291, -8.787], [3.329, 3.783, -8.79], [3.32, 6.294, -8.788], [1.334, 0.002, -8.03], [3.705, 0.006, -8.031], [1.332, 2.523, -8.03], [1.336, 5.033, -8.016], [3.706, 2.519, -8.033], [3.704, 5.038, -8.018], [5.039, 7.558, -7.21], [0.002, 2.519, -7.21], [0.001, 5.034, -7.205], [2.52, 0.002, -7.036], [2.52, 2.515, -7.036], [2.519, 5.04, -7.026], [-0.001, 1.264, -6.279], [5.033, 3.777, -6.279], [-0.002, 6.296, -6.28], [2.518, 6.298, -6.172], [2.517, 1.258, -6.178], [2.519, 3.777, -6.176], [3.79, 1.26, -5.34], [1.243, 3.777, -5.337], [3.79, 6.297, -5.334], [1.246, 1.258, -5.337], [1.242, 6.298, -5.338], [3.794, 3.772, -5.336], [1.244, 5.04, -4.448], [1.245, 7.552, -4.448], [1.249, 2.518, -4.448], [3.789, 5.032, -4.449], [3.793, 0.004, -4.448], [3.786, 2.516, -4.447], [2.518, 0.0, -3.561], [2.518, 2.518, -3.561], [2.518, 5.036, -3.561], [0.0, 0.0, -3.561], [0.0, 2.518, -3.561], [0.0, 5.036, -3.561], [2.518, 1.259, -2.67], [2.518, 3.777, -2.67], [2.518, 6.294, -2.67], [0.0, 1.259, -2.67], [0.0, 3.777, -2.67], [5.036, 6.294, -2.67], [3.777, 6.294, -1.78], [3.777, 1.259, -1.78], [3.777, 3.777, -1.78], [1.259, 6.294, -1.78], [1.259, 1.259, -1.78], [1.259, 3.777, -1.78], [3.777, 7.553, -0.89], [3.777, 2.518, -0.89], [3.777, 5.036, -0.89], [1.259, 7.553, -0.89], [1.259, 2.518, -0.89], [1.259, 5.036, -0.89], [0.0, 5.036, 0.0], [0.0, 0.0, 0.0], [0.0, 2.518, 0.0], [2.518, 5.036, 0.0], [2.518, 0.0, 0.0], [2.518, 2.518, 0.0], [0.0, 6.294, 0.89], [0.0, 1.259, 0.89], [0.0, 3.777, 0.89], [2.518, 6.294, 0.89], [2.518, 1.259, 0.89], [2.518, 3.777, 0.89], [1.259, 3.777, 1.78], [1.259, 6.294, 1.78], [1.259, 1.259, 1.78], [3.777, 3.777, 1.78], [3.777, 6.294, 1.78], [3.777, 1.259, 1.78], [1.259, 5.036, 2.67], [1.259, 7.553, 2.67], [1.259, 2.518, 2.67], [3.777, 5.036, 2.67], [3.777, 7.553, 2.67], [3.777, 2.518, 2.67], [2.518, 2.518, 3.561], [2.518, 5.036, 3.561], [2.518, 0.0, 3.561], [5.036, 2.518, 3.561], [5.036, 5.036, 3.561], [5.036, 0.0, 3.561], [2.516, 3.777, 4.443], [2.518, 1.257, 4.44], [2.518, 6.294, 4.444], [5.037, 1.26, 4.45], [0.002, 3.777, 4.452], [0.002, 6.294, 4.45], [3.763, 3.779, 5.335], [1.272, 1.26, 5.333], [1.274, 3.778, 5.34], [3.765, 6.295, 5.336], [3.764, 1.257, 5.332], [1.272, 6.292, 5.339], [1.273, 2.518, 6.226], [1.273, 7.554, 6.222], [3.76, 2.517, 6.219], [3.764, 5.038, 6.224], [3.763, 0.001, 6.222], [1.274, 5.034, 6.228], [-0.0, 5.035, 7.064], [0.001, 0.0, 7.062], [-0.004, 2.519, 7.06], [2.521, 5.034, 7.167], [2.52, 2.519, 7.165], [2.518, 7.551, 7.165], [-0.004, 1.26, 7.913], [5.037, 6.293, 7.92], [5.035, 3.78, 7.921], [2.517, 1.26, 8.088], [2.522, 6.29, 8.094], [2.515, 3.778, 8.095], [3.847, 1.268, 8.906], [1.182, 1.254, 8.903], [1.189, 6.298, 8.911], [3.847, 3.78, 8.912], [3.854, 6.29, 8.916], [1.185, 3.78, 8.915], [0.804, -0.001, 9.676], [4.236, 2.522, 9.676], [4.229, 0.007, 9.67], [0.795, 2.514, 9.669], [0.804, 5.04, 9.693], [4.232, 5.033, 9.7], [1.277, -0.0, 10.981], [3.764, 0.013, 10.981], [3.789, 2.51, 11.0], [1.241, 2.504, 10.994], [1.276, 5.043, 11.008], [3.761, 5.031, 11.015], [5.027, 2.256, 13.027], [2.505, 0.343, 13.039], [1.25, 5.08, 13.481], [3.768, 5.077, 13.482], [2.509, 2.796, 13.828], [5.024, 7.36, 13.833], [5.03, 3.598, 15.23], [2.511, 6.555, 15.235], [1.252, 1.3, 15.585], [3.768, 1.302, 15.587], [5.027, 6.007, 16.161], [2.511, 4.145, 16.158], [5.027, 0.484, 17.745], [2.511, 2.118, 17.746], [5.028, 3.173, 17.749], [2.508, 6.984, 17.751], [5.026, 6.004, 19.334], [2.508, 4.151, 19.333], [1.251, 1.302, 19.894], [3.769, 1.301, 19.895], [2.509, 6.568, 20.273], [5.027, 3.586, 20.272], [5.03, 7.363, 21.646], [2.51, 2.791, 21.647], [1.251, 5.077, 22.026], [3.768, 5.078, 22.025], [5.026, 2.228, 22.584], [2.511, 0.374, 22.588], [5.027, 4.259, 24.174], [2.512, 5.893, 24.174], [5.029, 6.947, 24.171], [2.508, 3.207, 24.17]]}, "structure_relaxed_in_r2scan": {"lattice_angstrom": [[5.035, 0.0, 0.0], [0.0, 7.553, 0.0], [-2.532, -0.034, 42.996]], "species": ["Ti", "Ti", "Ti", "Ti", "Si", "Si", "Si", "Si", "Ti", "Ti", "Ti", "Ti", "F", "F", "F", "F", "F", "F", "C", "C", "C", "C", "C", "C", "C", "C", "C", "C", "C", "C", "C", "C", "C", "C", "C", "C", "C", "C", "C", "C", "C", "C", "C", "C", "C", "C", "C", "C", "C", "C", "C", "C", "C", "C", "C", "C", "C", "C", "C", "C", "C", "C", "C", "C", "C", "C", "C", "C", "C", "C", "C", "C", "C", "C", "C", "C", "C", "C", "C", "C", "C", "C", "C", "C", "C", "C", "C", "C", "C", "C", "C", "C", "C", "C", "C", "C", "C", "C", "C", "C", "C", "C", "C", "C", "C", "C", "C", "C", "C", "C", "C", "C", "C", "C", "C", "C", "C", "C", "C", "C", "C", "C", "C", "C", "C", "C", "C", "C", "C", "C", "C", "C", "C", "C", "C", "C", "C", "C", "C", "C", "C", "C", "C", "C", "C", "C", "C", "C", "C", "C", "F", "F", "F", "F", "F", "F", "Ti", "Ti", "Ti", "Ti", "Si", "Si", "Si", "Si", "Ti", "Ti", "Ti", "Ti", "Si", "Si", "Ti", "Ti", "Ti", "Ti", "Ti", "Ti", "Si", "Si", "Si", "Si", "Ti", "Ti", "Ti", "Ti", "Si", "Si", "Ti", "Ti"], "cartesian_positions_angstrom": [[5.043, 0.302, -16.34], [2.525, 2.308, -16.39], [1.264, 5.092, -15.796], [3.785, 5.092, -15.796], [5.043, 2.751, -15.61], [2.525, 7.43, -15.62], [2.525, 3.599, -13.766], [5.043, 6.572, -13.588], [1.261, 1.302, -13.852], [3.789, 1.302, -13.853], [5.043, 4.036, -13.426], [2.525, 6.134, -13.464], [1.25, 1.254, -10.1], [3.787, 1.262, -10.092], [1.254, 6.306, -10.09], [1.256, 3.771, -10.09], [3.79, 6.294, -10.092], [3.792, 3.778, -10.091], [1.709, 1.26, -8.833], [3.33, 1.262, -8.826], [1.712, 3.776, -8.821], [1.71, 6.294, -8.821], [3.333, 3.779, -8.823], [3.331, 6.292, -8.824], [1.338, 0.003, -8.026], [3.699, 0.001, -8.024], [1.342, 2.516, -8.021], [1.342, 5.035, -8.016], [3.699, 2.52, -8.019], [3.7, 5.037, -8.015], [5.037, 7.555, -7.215], [0.004, 2.514, -7.213], [0.003, 5.036, -7.208], [2.518, -0.001, -7.04], [2.52, 2.522, -7.032], [2.52, 5.038, -7.029], [0.004, 1.257, -6.281], [5.036, 3.773, -6.284], [-0.001, 6.298, -6.283], [2.52, 6.298, -6.177], [2.519, 1.258, -6.184], [2.521, 3.78, -6.175], [3.79, 1.259, -5.342], [1.246, 3.776, -5.34], [3.792, 6.297, -5.338], [1.25, 1.258, -5.339], [1.246, 6.294, -5.341], [3.793, 3.776, -5.336], [1.246, 5.036, -4.45], [1.246, 7.552, -4.45], [1.246, 2.518, -4.45], [3.789, 5.037, -4.45], [3.79, 0.003, -4.449], [3.79, 2.515, -4.449], [2.518, 0.0, -3.561], [2.518, 2.518, -3.561], [2.518, 5.036, -3.561], [0.0, 0.0, -3.561], [0.0, 2.518, -3.561], [0.0, 5.036, -3.561], [2.518, 1.259, -2.67], [2.518, 3.777, -2.67], [2.518, 6.294, -2.67], [0.0, 1.259, -2.67], [0.0, 3.777, -2.67], [5.036, 6.294, -2.67], [3.777, 6.294, -1.78], [3.777, 1.259, -1.78], [3.777, 3.777, -1.78], [1.259, 6.294, -1.78], [1.259, 1.259, -1.78], [1.259, 3.777, -1.78], [3.777, 7.553, -0.89], [3.777, 2.518, -0.89], [3.777, 5.036, -0.89], [1.259, 7.553, -0.89], [1.259, 2.518, -0.89], [1.259, 5.036, -0.89], [0.0, 5.036, 0.0], [0.0, 0.0, 0.0], [0.0, 2.518, 0.0], [2.518, 5.036, 0.0], [2.518, 0.0, 0.0], [2.518, 2.518, 0.0], [0.0, 6.294, 0.89], [0.0, 1.259, 0.89], [0.0, 3.777, 0.89], [2.518, 6.294, 0.89], [2.518, 1.259, 0.89], [2.518, 3.777, 0.89], [1.259, 3.777, 1.78], [1.259, 6.294, 1.78], [1.259, 1.259, 1.78], [3.777, 3.777, 1.78], [3.777, 6.294, 1.78], [3.777, 1.259, 1.78], [1.259, 5.036, 2.67], [1.259, 7.553, 2.67], [1.259, 2.518, 2.67], [3.777, 5.036, 2.67], [3.777, 7.553, 2.67], [3.777, 2.518, 2.67], [2.518, 2.518, 3.561], [2.518, 5.036, 3.561], [2.518, 0.0, 3.561], [5.036, 2.518, 3.561], [5.036, 5.036, 3.561], [5.036, 0.0, 3.561], [2.52, 3.777, 4.444], [2.517, 1.259, 4.443], [2.517, 6.294, 4.444], [5.035, 1.259, 4.454], [0.0, 3.776, 4.455], [0.002, 6.295, 4.455], [3.763, 3.777, 5.34], [1.272, 1.26, 5.337], [1.275, 3.776, 5.337], [3.762, 6.296, 5.336], [3.762, 1.259, 5.336], [1.273, 6.296, 5.339], [1.277, 2.518, 6.226], [1.276, 7.555, 6.224], [3.765, 2.516, 6.225], [3.762, 5.038, 6.225], [3.762, 0.001, 6.224], [1.277, 5.035, 6.223], [0.002, 5.036, 7.063], [0.001, -0.0, 7.063], [0.003, 2.522, 7.067], [2.518, 5.036, 7.171], [2.522, 2.517, 7.171], [2.519, 7.552, 7.17], [-0.001, 1.26, 7.917], [5.035, 6.294, 7.92], [5.038, 3.781, 7.923], [2.523, 1.257, 8.093], [2.516, 6.294, 8.096], [2.52, 3.777, 8.096], [3.857, 1.254, 8.905], [1.184, 1.258, 8.897], [1.179, 6.294, 8.905], [3.856, 3.777, 8.907], [3.853, 6.298, 8.903], [1.184, 3.778, 8.906], [0.813, 0.001, 9.704], [4.23, 2.515, 9.704], [4.226, -0.002, 9.711], [0.814, 2.515, 9.702], [0.814, 5.036, 9.712], [4.225, 5.04, 9.705], [1.271, 0.003, 10.975], [3.761, -0.005, 10.979], [3.776, 2.515, 10.976], [1.262, 2.517, 10.977], [1.272, 5.035, 10.977], [3.77, 5.04, 10.97], [5.03, 2.338, 13.969], [2.512, 0.25, 13.968], [1.254, 5.071, 14.427], [3.768, 5.071, 14.426], [2.512, 2.785, 14.325], [5.03, 7.357, 14.357], [5.029, 3.621, 16.155], [2.511, 6.523, 16.156], [1.253, 1.296, 16.354], [3.77, 1.296, 16.354], [5.029, 6.057, 16.94], [2.511, 4.083, 16.932], [5.029, 0.483, 18.544], [2.511, 2.11, 18.544], [5.029, 3.138, 18.599], [2.511, 7.008, 18.6], [5.029, 5.996, 20.133], [2.511, 4.152, 20.133], [1.252, 1.297, 20.69], [3.77, 1.297, 20.69], [2.511, 6.564, 21.1], [5.029, 3.584, 21.097], [5.029, 7.359, 22.436], [2.511, 2.787, 22.437], [1.252, 5.073, 22.849], [3.77, 5.073, 22.849], [5.029, 2.219, 23.4], [2.511, 0.374, 23.41], [5.029, 4.253, 24.997], [2.511, 5.884, 25.001], [5.029, 6.914, 24.932], [2.511, 3.225, 24.939]]}}], "notes_on_the_results": {"notes": ["the relaxation of cell 1 stopped before it had settled, so those values aren't a fully relaxed interface's", "the search could add or remove atoms at the chemical potentials given, as if from a reservoir, and the interface energy includes what that gained; had the two crystals been their only source, with pure elements left over, the same cells would give −1.45 J/m², or less if those elements reacted in turn"]}, "run_times": ["structure search with the learned potential PET-MAD (188 atoms): 925 s on 16 vCPUs (Intel Xeon).", "r²SCAN relaxation in our DFT code (188 atoms): 1,798 s on 16 vCPUs (Intel Xeon).", "r²SCAN single point in our DFT code (188 atoms): 526 s on 16 vCPUs (AMD EPYC)."]}